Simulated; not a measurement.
{"formula": "Mn3O4", "space_group": "I4_1/amd", "property": "the elastic constants, and the bulk, shear and Young's moduli", "method": {"name": "small strains, starting from the crystal as relaxed in RPBE", "program": "our DFT code", "run_in": "RPBE", "as_run": ["Our DFT code strained the relaxed crystal, in RPBE."], "by_quantity": ["bulk modulus: RPBE, Hill's mean"], "in_general": "The cell is strained slightly along each independent direction, its atoms are relaxed, and the elastic constants are read from the stresses, in the ground state's own method and magnetic order. The moduli are Hill's means for a dense polycrystal at 0 K. They say how a perfect crystal gives at first, and nothing of when it yields or breaks. Our DFT code, VASP or ABINIT gives the forces and stresses, and our own scripts fit the constants to them. Outside our DFT code they also relax the atoms, and they correct VASP's stress for its cutoff."}, "notes": ["Our DFT code strained the relaxed crystal, in RPBE."], "structure": {"origin_choice": 2, "cell": {"a": 5.799, "c": 9.844}, "sites": [["Mn", "4a", 0, 0.75, 0.125], ["Mn", "8d", 0, 0, 0.5], ["O", "16h", 0, 0.0269, 0.2535]], "relaxed_in": "RPBE", "starting_structure": "a measured one from the Crystallography Open Database"}, "values": {"bulk_modulus_in_GPa": 99, "shear_modulus_in_GPa": 41, "Young's_modulus_in_GPa": 107}, "notes_on_the_results": {"notes": ["Elastic constants in GPa (atoms relaxed under strains of about 1%, x along a and y in the plane of a and b, averaged over magnetic domains): C₁₁ = 226, C₁₂ = 71.2, C₁₃ = 69.3, C₃₃ = 98.1, C₄₄ = 41.1, C₆₆ = 24.9.", "A polycrystal, by Hill's mean: bulk modulus 99.1 GPa, shear modulus 40.6 GPa, Young's modulus 107 GPa, Poisson's ratio 0.32."]}, "run_times": {"this_calculation": ["Our DFT code, RPBE relaxation in a fixed cell for the elastic constants, 7 runs (14 atoms, 5×5×5 k-mesh, spin-polarised): from 32 s to 1.9 min (both of those: 5 steps) on 16 vCPUs (AMD EPYC), summing to 7.2 min."]}}